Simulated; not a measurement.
{"material": "amorphous SiO₂/largely crystalline HfO₂ with an oxide layer of 75% Te and 25% Ga", "family": "dipole layers between amorphous silica and largely crystalline hafnia", "design": {"dopant": "Ga", "codopant": "Te", "share": 75}, "added_cations_1e14_per_cm2": {"Ga": 1.81, "Te": 5.44}, "method": "Learned potentials made this structure. NEP89 quenched the two films, and PET-MAD relaxed them, and then, with every mass set to 25 u, melted the middle of the stack at 5000 K, held it at 3200 K for 4.5 ps, cooled it to 1400 K in 9 ps and then to 100 K, and relaxed it. r²SCAN at 500 eV (PAW, Γ point, dipole correction) then relaxed it for up to 12 steps, towards 0.12 eV/Å. Atoms tagged 0 stayed where the potentials put them, and those tagged 2 moved as one body. The undoped stacks' and crystalline oxides' values were calculated beforehand in the DFT code, with the same PAW files. A threshold shift is the vacuum step of a blank, which is the same stack with a layer of HfO₂, less this stack's.", "check_against_measurements": "This method missed its check: for six elements, differences between mean shifts were 0.32 V off, where 0.25 was allowed and predicting no change gives 0.44. That supports a large change's direction, and not its size. The other quantities are unchecked. No measured shift was compared for Ga. No measured shift was compared for Te.", "limits": "There is no silicon channel, gate metal or fixed charge, and the layer was put at the interface by hand. The potentials have no explicit long-range electrostatics. PET-MAD's energies favour large dipoles more than r²SCAN's do, so it probably exaggerates differences between layers. The slab's free faces can set its gap. The melt's height is fixed by an assumed volume for each oxide, which the added thickness mostly repeats.", "note": "This is one small glass. Its step scatters from glass to glass by 0.6 to 1.2 V, depending on the layer, so only the mean of many is a prediction. A state's shares are as the DFT code divides it among the atoms, and another division would give other shares.", "zero_of_the_shifts": "The blank only adds HfO₂ to HfO₂, which should shift nothing, yet its vacuum step lies 0.26 ± 0.05 V from that of the stack with no layer, for an unknown cause. So the zero of these shifts is unsure by about that much, and those from the blank were mostly more negative than the measured ones.", "threshold_shift_of_all_cells_V": {"mean": -0.64, "standard_error": 0.068, "cells": 127, "mean_from_the_stack_with_no_layer": -0.374}, "r2SCAN": {"vacuum_step_hafnia_less_silica_eV": 0.523, "slab_gap_eV": 0.858, "highest_filled_state_shares": {"O": 0.94, "Si": 0.0, "Hf": 0.01, "Te": 0.01, "Ga": 0.03}, "lowest_empty_state_shares": {"O": 0.49, "Si": 0.04, "Hf": 0.0, "Te": 0.47, "Ga": 0.0}, "threshold_shift_V": -2.429, "largest_force_left_eV_per_angstrom": 0.153, "dopants": {"Ga": {"effective_coordination_number": 3.84, "oxygen_bond_angstrom": 1.843, "share_of_its_oxygens_on_Si": 0.43, "share_of_its_oxygens_on_Hf": 0.43}, "Te": {"effective_coordination_number": 3.4, "oxygen_bond_angstrom": 1.931, "share_of_its_oxygens_on_Si": 0.6, "share_of_its_oxygens_on_Hf": 0.3}}, "Si_O_Si_bridges": 40, "oxygens_on_one_Si": 16, "O_O_bonds": 0}, "structure_from_the_learned_potentials": {"cell_angstrom": [10.5, 10.5, 30.0], "elements": "O O O O O Si O Si O O O O Si O Si O Si O Si O O O O Si O Si Si Si O Si O O O Si O Si Si O Si Si O O Si O O Si O Si O O O O O O O Si Si O O O O Si O O O O O O Si O O Si O Hf O O O O Hf Hf O O Hf O O Hf O O Hf O Hf O O O O O Hf O Hf O O O O O O O Hf O O O Hf Hf Hf O O Hf O Hf Hf O O O Hf Hf Hf O O O O O O Hf Hf Hf O O Hf O O O O O O Hf Te Te O Ga O O Te O O O Te O O O O O O O O O Te Te Ga", "tags": "00010111010101100110000000010110111000000010110111001100010111111011110112222121121122112121222212112222122121122112121222111122211211121111121211111111111111111111111", "positions_angstrom": [[1.98, 3.914, 8.003], [7.871, 2.614, 8.121], [5.545, 5.747, 6.625], [4.264, 7.254, 9.311], [4.013, 0.08, 6.045], [10.123, 0.345, 10.973], [7.187, 3.51, 15.132], [1.384, 5.618, 11.546], [9.98, 6.447, 5.243], [0.507, 6.897, 11.927], [4.756, 4.007, 8.393], [6.385, 0.875, 11.235], [0.583, 4.335, 8.733], [6.143, 8.838, 10.564], [3.193, 9.933, 12.167], [0.914, 9.46, 8.982], [7.845, 2.907, 6.506], [8.043, 3.052, 10.683], [2.014, 0.032, 9.569], [8.814, 4.104, 5.985], [8.344, 1.584, 5.67], [6.611, 7.559, 8.302], [1.002, 4.284, 5.589], [5.262, 9.753, 6.661], [1.362, 9.98, 6.469], [8.335, 0.04, 6.193], [10.143, 5.045, 6.084], [8.906, 10.029, 13.409], [5.351, 8.254, 6.038], [5.016, 9.754, 16.654], [10.339, 9.242, 11.092], [2.798, 0.661, 8.296], [7.647, 6.042, 14.501], [6.192, 9.863, 11.844], [3.317, 2.432, 14.736], [9.176, 7.733, 5.882], [5.084, 4.227, 6.823], [10.095, 8.07, 7.178], [2.203, 3.553, 6.415], [0.196, 9.522, 7.534], [6.27, 3.27, 6.255], [4.989, 9.603, 8.248], [0.342, 3.896, 13.899], [9.394, 0.018, 7.448], [9.06, 0.832, 9.86], [2.198, 1.492, 14.09], [2.123, 1.965, 6.11], [7.743, 4.518, 13.993], [9.972, 8.767, 13.525], [1.266, 4.626, 12.803], [6.756, 10.362, 6.532], [8.835, 9.25, 5.264], [2.965, 5.951, 11.329], [4.74, 9.622, 12.578], [10.26, 2.956, 8.905], [2.582, 0.539, 6.697], [6.294, 7.138, 6.755], [3.148, 9.903, 10.529], [7.734, 7.048, 6.074], [6.904, 4.371, 12.594], [9.274, 4.068, 13.616], [0.509, 8.443, 12.335], [6.189, 9.921, 15.601], [0.561, 4.59, 15.41], [1.068, 0.982, 10.509], [10.331, 5.324, 7.686], [1.69, 0.175, 14.88], [0.819, 4.998, 10.166], [8.809, 2.365, 9.408], [2.779, 0.904, 12.681], [3.7, 4.014, 6.007], [5.499, 8.37, 9.181], [3.652, 1.934, 19.302], [1.84, 7.336, 23.229], [5.338, 0.653, 24.757], [0.09, 0.966, 22.93], [5.337, 3.46, 24.695], [7.129, 5.14, 19.095], [8.841, 2.086, 23.224], [5.533, 1.048, 19.474], [5.747, 6.282, 16.974], [1.838, 0.653, 24.752], [3.648, 3.596, 20.556], [7.027, 2.427, 19.07], [5.341, 8.713, 24.703], [5.341, 7.337, 23.233], [0.044, 2.399, 19.164], [1.853, 10.072, 21.064], [3.591, 10.002, 24.328], [1.909, 7.495, 21.059], [0.092, 10.004, 24.326], [7.473, 0.11, 20.167], [3.589, 0.967, 22.937], [8.84, 5.9, 24.754], [5.335, 5.899, 24.756], [7.094, 8.745, 22.752], [1.69, 0.959, 19.502], [0.09, 6.219, 22.935], [8.837, 1.198, 19.189], [5.289, 7.505, 21.086], [1.838, 5.9, 24.75], [3.589, 6.22, 22.934], [1.836, 3.46, 24.689], [7.089, 6.221, 22.941], [0.636, 4.734, 18.241], [3.583, 3.49, 22.739], [0.087, 4.749, 24.319], [5.095, 10.05, 20.773], [0.089, 8.74, 22.748], [5.358, 4.826, 20.882], [0.164, 3.728, 20.642], [3.586, 4.75, 24.321], [5.338, 2.085, 23.228], [8.825, 2.466, 21.101], [0.209, 7.278, 19.104], [7.091, 10.003, 24.333], [5.429, 2.36, 21.128], [1.838, 2.085, 23.221], [6.863, 8.847, 20.695], [1.843, 8.711, 24.698], [8.838, 3.461, 24.693], [0.085, 3.491, 22.736], [2.12, 6.128, 18.905], [5.372, 6.177, 19.345], [0.278, 8.698, 20.636], [10.295, 10.312, 19.596], [7.088, 3.494, 22.742], [7.09, 0.971, 22.943], [8.841, 8.712, 24.706], [3.809, 4.835, 18.927], [2.71, 9.81, 18.8], [7.088, 4.75, 24.326], [7.142, 3.75, 20.596], [3.455, 8.861, 20.532], [8.834, 7.857, 20.978], [8.844, 0.654, 24.754], [8.741, 6.52, 19.16], [1.825, 2.364, 21.103], [1.869, 4.842, 20.53], [4.667, 4.587, 15.049], [1.33, 1.054, 17.456], [3.598, 8.743, 22.747], [9.124, 5.041, 20.503], [8.841, 7.339, 23.234], [10.016, 4.065, 16.924], [4.326, 5.416, 9.951], [5.608, 2.161, 13.343], [7.504, 6.659, 16.18], [0.843, 2.381, 13.924], [3.789, 0.33, 16.436], [4.186, 6.489, 15.787], [8.421, 0.64, 17.453], [8.75, 0.14, 14.836], [2.71, 6.132, 16.883], [2.051, 10.018, 16.674], [2.068, 8.849, 12.646], [3.685, 7.397, 19.109], [7.486, 9.506, 12.737], [8.912, 5.636, 17.16], [4.159, 8.378, 16.475], [8.259, 8.16, 16.774], [5.593, 10.077, 18.126], [9.54, 0.71, 12.433], [7.017, 7.612, 19.148], [6.273, 2.815, 11.596], [5.241, 2.794, 15.17], [7.922, 9.894, 16.249]]}, "structure_after_r2SCAN": {"cell_angstrom": [10.5, 10.5, 30.0], "elements": "O O O O O Si O Si O O O O Si O Si O Si O Si O O O O Si O Si Si Si O Si O O O Si O Si Si O Si Si O O Si O O Si O Si O O O O O O O Si Si O O O O Si O O O O O O Si O O Si O Hf O O O O Hf Hf O O Hf O O Hf O O Hf O Hf O O O O O Hf O Hf O O O O O O O Hf O O O Hf Hf Hf O O Hf O Hf Hf O O O Hf Hf Hf O O O O O O Hf Hf Hf O O Hf O O O O O O Hf Te Te O Ga O O Te O O O Te O O O O O O O O O Te Te Ga", "tags": "00010111010101100110000000010110111000000010110111001100010111111011110112222121121122112121222212112222122121122112121222111122211211121111121211111111111111111111111", "positions_angstrom": [[1.98, 3.914, 8.003], [7.871, 2.614, 8.121], [5.545, 5.747, 6.625], [4.399, 7.165, 9.442], [4.013, 0.08, 6.045], [10.209, 0.301, 11.025], [7.6, 3.228, 15.174], [1.608, 5.432, 11.456], [9.98, 6.447, 5.243], [1.109, 6.894, 11.81], [4.756, 4.007, 8.393], [6.491, 0.873, 11.243], [0.583, 4.335, 8.733], [6.253, 8.868, 10.55], [3.331, 9.982, 12.206], [0.914, 9.46, 8.982], [7.845, 2.907, 6.506], [8.048, 3.055, 10.665], [2.037, 0.02, 9.592], [8.814, 4.104, 5.985], [8.344, 1.584, 5.67], [6.611, 7.559, 8.302], [1.002, 4.284, 5.589], [5.262, 9.753, 6.661], [1.362, 9.98, 6.469], [8.335, 0.04, 6.193], [10.143, 5.045, 6.084], [9.067, 9.868, 13.476], [5.351, 8.254, 6.038], [5.585, 9.54, 16.877], [10.546, 9.204, 11.104], [2.798, 0.661, 8.296], [8.115, 5.813, 14.732], [6.335, 9.874, 11.878], [3.668, 2.4, 14.87], [9.176, 7.733, 5.882], [5.084, 4.227, 6.823], [10.095, 8.07, 7.178], [2.203, 3.553, 6.415], [0.196, 9.522, 7.534], [6.27, 3.27, 6.255], [4.989, 9.603, 8.248], [0.628, 3.81, 13.928], [9.394, 0.018, 7.448], [9.132, 0.818, 9.917], [2.536, 1.447, 14.27], [2.123, 1.965, 6.11], [8.094, 4.336, 14.109], [10.08, 8.534, 13.432], [1.527, 4.519, 12.751], [6.756, 10.362, 6.532], [8.835, 9.25, 5.264], [3.219, 5.236, 10.882], [4.872, 9.594, 12.558], [10.26, 2.956, 8.905], [2.582, 0.539, 6.697], [6.294, 7.138, 6.755], [3.193, 9.911, 10.551], [7.734, 7.048, 6.074], [7.141, 4.289, 12.749], [9.578, 3.908, 13.531], [0.738, 8.388, 12.327], [6.755, 9.456, 15.808], [0.807, 4.58, 15.382], [1.128, 0.992, 10.532], [10.331, 5.324, 7.686], [2.113, 0.138, 15.108], [0.782, 4.993, 10.16], [8.823, 2.339, 9.428], [3.01, 0.948, 12.766], [3.7, 4.014, 6.007], [5.55, 8.411, 9.209], [4.25, 1.697, 19.642], [2.448, 7.083, 23.563], [5.946, 0.4, 25.091], [0.698, 0.713, 23.264], [5.945, 3.207, 25.029], [7.714, 4.905, 19.458], [9.449, 1.833, 23.558], [6.15, 0.821, 19.802], [6.366, 6.011, 17.227], [2.446, 0.4, 25.086], [4.228, 3.345, 20.876], [7.665, 2.182, 19.374], [5.95, 8.46, 25.037], [5.949, 7.084, 23.567], [0.625, 2.183, 19.446], [2.471, 9.818, 21.326], [4.199, 9.749, 24.662], [2.498, 7.258, 21.421], [0.7, 9.751, 24.66], [8.074, -0.168, 20.403], [4.198, 0.714, 23.271], [9.449, 5.648, 25.088], [5.944, 5.646, 25.09], [7.702, 8.492, 23.086], [2.29, 0.719, 19.793], [0.698, 5.966, 23.269], [9.446, 0.929, 19.421], [5.9, 7.248, 21.408], [2.447, 5.647, 25.084], [4.198, 5.967, 23.268], [2.444, 3.207, 25.023], [7.698, 5.968, 23.275], [1.368, 4.505, 18.169], [4.192, 3.237, 23.073], [0.696, 4.496, 24.653], [5.702, 9.759, 21.001], [0.698, 8.487, 23.082], [5.938, 4.565, 21.214], [0.731, 3.41, 21.014], [4.194, 4.497, 24.655], [5.947, 1.832, 23.562], [9.427, 2.187, 21.426], [0.813, 6.973, 19.419], [7.699, 9.75, 24.667], [6.049, 2.111, 21.449], [2.447, 1.832, 23.555], [7.477, 8.588, 21.023], [2.451, 8.458, 25.032], [9.447, 3.208, 25.027], [0.693, 3.238, 23.07], [2.717, 5.818, 19.114], [5.957, 5.923, 19.707], [0.881, 8.425, 20.95], [10.905, 10.065, 19.906], [7.696, 3.241, 23.076], [7.698, 0.718, 23.277], [9.45, 8.459, 25.04], [4.424, 4.571, 19.231], [3.293, 9.584, 19.014], [7.696, 4.498, 24.66], [7.747, 3.48, 20.93], [4.04, 8.594, 20.835], [9.435, 7.581, 21.283], [9.453, 0.401, 25.088], [9.322, 6.266, 19.487], [2.416, 2.094, 21.427], [2.404, 4.548, 20.714], [5.188, 4.486, 15.093], [1.993, 0.928, 17.717], [4.207, 8.49, 23.081], [9.756, 4.765, 20.773], [9.449, 7.086, 23.568], [10.605, 3.87, 17.036], [4.808, 5.344, 9.926], [5.942, 1.985, 13.483], [8.103, 6.403, 16.444], [1.168, 2.316, 14.054], [4.358, 0.064, 16.447], [4.838, 6.395, 16.09], [9.113, 0.316, 17.667], [9.087, -0.096, 14.936], [3.38, 5.871, 17.093], [2.615, 9.902, 16.882], [2.213, 8.94, 12.747], [4.24, 7.112, 19.443], [7.611, 9.467, 12.764], [9.438, 5.327, 17.453], [4.751, 8.141, 16.981], [8.917, 7.894, 16.967], [6.165, 10.096, 18.262], [9.662, 0.588, 12.504], [7.604, 7.39, 19.436], [6.402, 2.773, 11.788], [5.609, 2.696, 15.325], [8.492, 9.612, 16.472]]}, "run_times": ["melt and quench of 2 cells with the learned potential PET-MAD, 64 runs (167 atoms): 2,304 to 5,700 s each on 4 vCPUs (AMD EPYC, Intel Xeon).", "r²SCAN relaxation, 128 runs (167 atoms): 124 to 1,288 s each on 16 vCPUs (AMD EPYC, Intel Xeon).", "HSE06 single point, 3 runs (167 atoms): 437 to 602 s each on 16 vCPUs (AMD EPYC)."]}